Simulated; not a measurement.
{"formula": "BaSrAgGe3", "space_group": "Fmmm", "property": "Bader charges", "method": {"name": "r²SCAN, with Bader's analysis of the density", "program": "our DFT code", "known_error": "In our tests on over 100 crystals, our DFT code's and VASP's mean charges of an element differed by 0.01 e in the median, and by about 0.3 e at most, in perchlorates, where our DFT code's match a calculation with all the electrons."}, "notes": ["Sites are numbered by element in the order of the structure's list, and are given only where an element's atoms differ by 0.05 e or more.", "A Bader charge is not an oxidation state: in a salt it's usually smaller, and in an alloy it also counts how the atoms share the space.", "Our own script averages the atoms' charges, and gives any maximum of the density on a bond between two like atoms of a non-metal or metalloid to those atoms.", "Electrons between the atoms, as in an electride, count as an atom's unless the density has a maximum there."], "structure": {"cell": {"a": 8.779, "b": 9.56, "c": 15.27}, "sites": [["Ba", "8f", 0.25, 0.25, 0.25], ["Sr", "8h", 0, 0.2439, 0], ["Ag", "8i", 0, 0, 0.3358], ["Ge", "8i", 0, 0, 0.162], ["Ge", "16n", 0.2468, 0, 0.0804]], "relaxed_in": "r²SCAN", "starting_structure": "a calculated one from the Open Quantum Materials Database"}, "values": {"mean_charges_e": {"Ba": 1.27, "Sr": 1.4, "Ag": -0.47, "Ge": -0.73}, "charges_of_unlike_sites_e": {"Ge1": -0.78, "Ge2": -0.71}, "mean_basin_volumes_Å3": {"Ba": 27.7, "Sr": 20.9, "Ag": 26.4, "Ge": 28.4}}, "ground_state": {"method": "r²SCAN", "program": "our DFT code", "energy_above_hull_meV_per_atom": 12, "magnetic_order": "none"}, "run_times": {"this_property": ["Our DFT code, r²SCAN single point with Bader charges (12 atoms, 288 k-points): 10 s on 16 vCPUs (AMD EPYC)."]}}